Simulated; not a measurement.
{"formula": "FeGaSbO6", "space_group": "C2/c", "property": "band gap", "method": {"name": "HSE06, without phonons or spin–orbit coupling, but for the values that name the coupling", "program": "dft", "known_error": "In our tests on 44 magnetic insulators of 3d metals, HSE06 missed the measured gap, mostly an edge of absorption, by 0.7 eV on average, and was usually too wide."}, "notes": ["The least direct gap is taken within one spin.", "HSE06's band edges were sought on its k-mesh, at points where the ground state's bands lie at or near their edges, and where its own levels pointed to a narrower gap. So a place that symmetry doesn't fix is usually taken from those bands, and is only rough.", "HSE06 can hold up moments and open a false gap in a compound that is really a metal, as many with one d electron or a mixed valence are.", "That is with the moments along c, and is only an estimate, since a magnet's band edges may be other states in the two methods.", "Coordinates of k are in the reciprocal axes of the conventional cell.", "The remaining notes are on the crystal's structure and ground state.", "r²SCAN+U can choose the wrong magnetic order, or give one to a crystal that really has none."], "structure": {"cell": {"a": 5.164, "b": 8.762, "c": 8.552, "beta": 94.08}, "sites": [["Fe", "4a", 0, 0, 0], ["Ga", "4e", 0, 0.3281, 0.25], ["Sb", "4e", 0, 0.672, 0.25], ["O", "8f", 0.1356, 0.4998, 0.1171], ["O", "8f", 0.1625, 0.1663, 0.1312], ["O", "8f", 0.1655, 0.1657, 0.6324]], "relaxed_in": "r²SCAN+U (U = 2.5 eV on Fe)", "starting_structure": "a calculated one from the Alexandria database"}, "values": {"band_gap_eV": 1.62, "gap_type": "indirect", "valence_top_at": "zone-boundary point k = (0.5, 0.5, −0.5)", "conduction_bottom_at": "zone-boundary point k = (0, 0, 0.5)", "least_direct_gap_eV": 1.81, "least_direct_gap_at": "near k = (0.2, 0.02, 0.28)", "band_gap_with_spin_orbit_eV": 1.62, "sizes_of_the_largest_moments_within_atomic_spheres_μB": {"Fe": 4.07, "O": 0.5}}, "ground_state": {"method": "r²SCAN+U", "program": "dft", "energy_above_hull_meV_per_atom": 178, "band_gap_eV": 0.54, "band_gap_with_spin_orbit_eV": 0.54, "magnetic_order": "ferrimagnetic"}, "notes_on_the_results": {"notes": ["Both edges belong to the minority spin.", "Spin–orbit coupling doesn't change the gap in r²SCAN+U on this structure, and so is taken not to change HSE06's.", "The remaining notes are on the crystal's structure and ground state.", "The crystal's relaxation began in space group P-31c with 18 atoms in the primitive cell, and didn't keep that symmetry."]}, "run_times": {"this_property": ["HSE06 single point with band energies (18 atoms, 48 k-points, bands at 7 k-points, spin-polarised): 2.2 min on 16 vCPUs (Intel Xeon)."]}}